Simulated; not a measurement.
{"formula": "V1.75Nb0.25O5", "space_group": "C2/c", "property": "random alloy", "of": {"alloy": "(V1-xNbx)2O5", "x": 0.125}, "method": {"name": "r²SCAN on a special quasirandom cell of 112 atoms, at 0 K and without the entropy of mixing; the gap is HSE06's without spin–orbit coupling, self-consistent on one k-point, plus what a dense mesh adds in the end members, and with degenerate band edges averaged", "program": "The DFT code, and icet 4.0 for the arrangement", "known_error": "In our tests on 25 oxides of early transition metals to which it gave 2 to 4 eV, HSE06 missed the measured gap, mostly an edge of absorption, by 0.4 eV on average, and was usually too wide."}, "notes": ["A point with no name holds a band edge of an end member, and in the alloy may lie on a valley's slope.", "In our tests two codes' mixing energies differed by up to 1.3 meV per atom, which here would be 0.04 eV in the interaction parameter.", "The cell holds only 4 Nb atoms, so it is a rough stand-in for a random alloy, above all for the bowing.", "The formation energy is relative to bcc V, bcc Nb and O₂ molecules.", "The V₂O₅ on the hull lies 12 meV per atom below a measured form, which is in space group Pmmn (COD 2020756).", "Coordinates of k are in the reciprocal axes of the conventional cell."], "values": {"band_gap_eV": 2.83, "band_gap_with_spin_orbit_eV": 2.83, "gap_type": "indirect", "valence_top_at": "near k = (0.33, 0.02, −0.11)", "conduction_bottom_at": "near k = (0.9, 0, −0.2)", "least_direct_gap_eV": 3.06, "gaps_to_the_conduction_edge_at_other_points_eV": {"near k = (0.75, 0, −0.37)": 2.85, "zone-boundary point k = (1, 0, 0)": 2.86, "zone-boundary point k = (0.5, 0.5, 0)": 3.2}, "bowing_at_this_x_eV": -0.09, "end_members_gaps_in_this_structure_eV": {"V2O5": 2.64, "Nb2O5": 4.07}, "mixing_energy_meV_per_atom": 4.9, "interaction_parameter_eV_per_shared_site": 0.158, "formation_energy_eV_per_atom": -2.481, "density_g_per_cm3": 4.36, "volume_Å3_per_atom": 10.48, "volume_above_vegards_law_percent": 0.5}, "structure": {"cell": {"a": 11.988, "b": 4.684, "c": 5.383, "beta": 103.92}, "sites": [[{"V": 0.875, "Nb": 0.125}, "8f", 0.1412, 0.2395, 0.2417], ["O", "4e", 0, 0.1137, 0.25], ["O", "8f", 0.1095, 0.4384, 0.9815], ["O", "8f", 0.2039, 0.0678, 0.6322]], "relaxed_in": "r²SCAN", "starting_structure": "one between the relaxed V2O5 and Nb2O5, both begun in the structure of V2O5, which is a calculated one from the Materials Project"}, "ground_state": {"method": "r²SCAN", "program": "dft", "energy_above_hull_meV_per_atom": 57}, "notes_on_the_results": {"notes": ["The bowing is of the gap from near k = (0.33, 0.02, −0.11) to near k = (0.9, 0, −0.2), which is 2.64 eV in V2O5 and 4.14 in Nb2O5.", "Among measured and predicted phases the hull is of V2O5 (P4/n) and NbVO5 (P2_1/c), and lies 52 meV per atom below the end members in this structure, from which the mixing energy is taken.", "The structure is the supercell's average, in V2O5's symmetry, and the atoms lie up to 0.15 Å from its sites. A learned potential took the relaxation's first steps, and DFT finished it."]}, "run_times": {"this_property": ["The learned potential PET-OMat, first guess at the structure, which DFT may not use (14 atoms): 9 s on 4 vCPUs (AMD EPYC).", "r²SCAN single point, 2 runs (14 atoms): 13 s (280 k-points) and 14 s (64 k-points, spin-polarised) on 4 vCPUs (AMD EPYC).", "r²SCAN relaxation (14 atoms, 64 k-points, 7 steps): 11 s on 4 vCPUs (AMD EPYC).", "r²SCAN single point with band energies (14 atoms, 64 k-points, bands at 149 k-points): 7 s on 16 vCPUs (AMD EPYC).", "r²SCAN single point with band energies, 2 runs (14 atoms, 64 k-points): 7 s (bands at 20 k-points) and 8 s (bands at 27 k-points) on 4 vCPUs (AMD EPYC).", "The learned potential PET-MAD, first guess at the structure, which DFT may not use (14 atoms): 10 s on 4 vCPUs (AMD EPYC).", "r²SCAN single point, 4 runs (14 atoms): from 10 s (64 k-points) to 16 s (240 k-points) on 4 vCPUs (AMD EPYC), summing to 49 s.", "r²SCAN relaxation, 2 runs: 7 s (14 atoms, 60 k-points, 6 steps) and 69 s (112 atoms, 2×2×2 k-mesh, 7 steps) on 16 vCPUs (AMD EPYC).", "r²SCAN single point with band energies, 2 runs: 7 s (14 atoms, 60 k-points, bands at 135 k-points) and 25 s (112 atoms, 1 k-point, bands at 7 k-points) on 16 vCPUs (AMD EPYC).", "r²SCAN single point with band energies, 4 runs (14 atoms): from 7 s (8 k-points, bands at 8 k-points) to 10 s (60 k-points, bands at 42 k-points) on 4 vCPUs (AMD EPYC), summing to 33 s.", "The learned potential PET-MAD, relaxations of the shaken end members, with the choice of their supercell (112 atoms): 56 s on 4 vCPUs (AMD EPYC).", "HSE06 single point with band energies, 4 runs (14 atoms, bands at 8 k-points): from 15 s (36 k-points) to 24 s (8 k-points) on 16 vCPUs (AMD EPYC), summing to 71 s.", "icet and the learned potential PET-MAD, search for a special quasirandom structure, and its relaxation to start DFT from (112 atoms): 2.3 min on 4 vCPUs (AMD EPYC).", "r²SCAN+SOC single point with band energies, 2 runs (14 atoms, 8 k-points, bands at 8 k-points): 14 to 17 s each on 4 vCPUs (AMD EPYC).", "HSE06 single point with unfolded bands (112 atoms, 1 k-point, bands at 6 k-points): 30 min on 16 vCPUs (AMD EPYC).", "Together these used 9.3 vCPU-hours.", "Its runs, timed or not, include those on its pure end members."]}}